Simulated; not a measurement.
{"formula": "Ba2In3Al5", "space_group": "P-4m2", "property": "electric field gradients and quadrupole couplings", "method": {"name": "r²SCAN", "program": "dft", "known_error": "In our tests on 74 crystals, 83 quadrupole couplings of various elements lay typically 10% from the measured ones, and within 25% four times in five, though small ones can be far off."}, "notes": ["The gradients are for atoms at rest. Vzz is the tensor's principal value of largest size. A coupling is the size of eQVzz/h, for the isotope's tabulated quadrupole moment Q (Stone, IAEA, INDC(NDS)-0833, 2021). A site's number counts its element's sites in the structure's order.", "Spin–orbit coupling is left out, which can move the gradients at and beside In. In our tests it moved some heavy elements' by next to nothing, and Bi's in Bi₂Se₃ by over half.", "At Ba, In1 and In2, a coarser mesh of k-points may change the gradient by up to a quarter, or by 0.04 × 10²¹ V/m² where it is small."], "values": {"sites": {"Ba": {"Vzz_1e21_V_per_m2": 3.12, "asymmetry": 0.14, "isotope": "137Ba", "quadrupole_coupling_size_MHz": 17.8, "highest_NQR_line_MHz": 8.94}, "In1": {"Vzz_1e21_V_per_m2": -9.32, "asymmetry": 0.0, "isotope": "115In", "quadrupole_coupling_size_MHz": 174, "highest_NQR_line_MHz": 29.0}, "In2": {"Vzz_1e21_V_per_m2": -4.34, "asymmetry": 0.48, "isotope": "115In", "quadrupole_coupling_size_MHz": 81.1, "highest_NQR_line_MHz": 13.3}, "Al1": {"Vzz_1e21_V_per_m2": -1.96, "asymmetry": 0.0, "Vzz_axis": "along c", "isotope": "27Al", "quadrupole_coupling_size_MHz": 6.95, "highest_NQR_line_MHz": 2.08}, "Al2": {"Vzz_1e21_V_per_m2": -2.11, "asymmetry": 0.0, "Vzz_axis": "along c", "isotope": "27Al", "quadrupole_coupling_size_MHz": 7.46, "highest_NQR_line_MHz": 2.24}, "Al3": {"Vzz_1e21_V_per_m2": -2.1, "asymmetry": 0.0, "Vzz_axis": "along c", "isotope": "27Al", "quadrupole_coupling_size_MHz": 7.43, "highest_NQR_line_MHz": 2.23}, "Al4": {"Vzz_1e21_V_per_m2": 0.31, "asymmetry": 0.12, "Vzz_axis": "along c (towards a neighbouring In)", "isotope": "27Al", "quadrupole_coupling_size_MHz": 1.09, "highest_NQR_line_MHz": 0.326}}}, "structure": {"cell": {"a": 4.722, "c": 11.643}, "sites": [["Ba", "2g", 0, 0.5, 0.2609], ["In", "1a", 0, 0, 0], ["In", "2g", 0, 0.5, 0.8566], ["Al", "1b", 0.5, 0.5, 0], ["Al", "1c", 0.5, 0.5, 0.5], ["Al", "1d", 0, 0, 0.5], ["Al", "2g", 0, 0.5, 0.6191]], "relaxed_in": "r²SCAN", "starting_structure": "a calculated one from the Alexandria database"}, "ground_state": {"method": "r²SCAN", "program": "dft", "energy_above_hull_meV_per_atom": 22, "magnetic_order": "none"}, "notes_on_the_results": {"notes": ["By Löwdin's projections, Al1's p orbital along the axis of Vzz holds 0.74 electrons, and the two across it 0.60 each on average; Al2's p orbital along the axis of Vzz holds 0.79 electrons, and the two across it 0.63 each on average; Al3's p orbital along the axis of Vzz holds 0.79 electrons, and the two across it 0.63 each on average. These counts move charge from anions to cations, so they compare only between sites with like neighbours, and to about 0.03 electron. In our tests an imbalance of under 0.2 electron followed the gradient poorly."]}, "run_times": {"this_property": ["r²SCAN single point with electric field gradients, 2 runs (10 atoms): 10 s (726 k-points) and 16 s (1,440 k-points) on 16 vCPUs (AMD EPYC).", "r²SCAN single point (10 atoms, 384 k-points): 24 s on 4 vCPUs (AMD EPYC).", "Together these used 8.5 vCPU-minutes."]}}